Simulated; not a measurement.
{"series": "surface segregation, as the face changes (dopant: N; its sublattice: anion sites; crystal: InP; cover: none)", "what_changes": "the face", "about": "These values are gathered from the members' own records, and the series may have further members that aren't given here. A pair of members is compared in the methods that have both. The methods disagree on it if two put it in opposite orders, each by more than any stated margin, and it's otherwise too close to tell if one is within that margin. Signs are counted likewise. A percentage is null where the mean size is within the margin. Agreement between methods doesn't show that they're right.", "quantities": [{"quantity": "the segregation energy from a deep layer to the lowest site in the outermost layer of the atoms that it replaces, with any cover left in place, in eV", "methods_and_checks": ["Plane-wave PAW DFT on slabs in the DFT code, with no zero-point terms. The structures were relaxed with r²SCAN+rVV10, and any other method is a single point on those. This sort of step missed our check against measurements. Against 6 measured segregation enthalpies on Si(001) and Ge(001), r²SCAN+rVV10 was off by 0.29 eV on average (53% of their mean size), and too low in 4. On the same structures the error was 0.30 eV (53%) in HSE06-D3(BJ), 0.26 eV (47%) in rev-vdW-DF2, 0.28 eV (51%) in RPBE. Of 9 differences over 0.3 eV between those cases, r²SCAN+rVV10 had the right sign in 8, and was off by 0.39 eV (72%) on average. The references are all one laboratory's, from growth that may not have reached equilibrium, and no compound was checked. RPBE has no dispersion term, so can put a state that dispersion binds, as it does a large adsorbed molecule, far too high. The methods' agreement is therefore also counted without it. "], "members": [{"member": "(001)-2×4 with mixed dimers", "note": "Its own record lists a doubt.", "r²SCAN+rVV10": 0.34, "HSE06-D3(BJ)": 0.24, "rev-vdW-DF2": 0.31, "RPBE": 0.29, "ωB97M-V": 0.34}, {"member": "(110)", "r²SCAN+rVV10": 0.05, "HSE06-D3(BJ)": -0.07, "rev-vdW-DF2": 0.11, "RPBE": 0.06, "ωB97M-V": 0.05}], "agreement": {"margin": 0.03, "all methods but RPBE": {"on_each_member's_sign": {"agree": 1, "disagree": 1}, "on_each_pair's_order": {"agree": 1, "disagree": 0}}, "all methods": {"on_each_member's_sign": {"agree": 1, "disagree": 1}, "on_each_pair's_order": {"agree": 1, "disagree": 0}}, "HSE06-D3(BJ) against r²SCAN+rVV10": {"on_each_member's_sign": {"agree": 1, "disagree": 1}, "on_each_pair's_order": {"agree": 1, "disagree": 0}, "mean_difference": -0.11, "mean_absolute_difference_as_percent_of_the_mean_size": 56.4, "mean_absolute_difference_in_changes_between_members_as_percent_of_their_mean_size": 6.9}, "rev-vdW-DF2 against r²SCAN+rVV10": {"on_each_member's_sign": {"agree": 2, "disagree": 0}, "on_each_pair's_order": {"agree": 1, "disagree": 0}, "mean_difference": 0.015, "mean_absolute_difference_as_percent_of_the_mean_size": 23.1, "mean_absolute_difference_in_changes_between_members_as_percent_of_their_mean_size": 31.0}, "ωB97M-V against r²SCAN+rVV10": {"on_each_member's_sign": {"agree": 2, "disagree": 0}, "on_each_pair's_order": {"agree": 1, "disagree": 0}, "mean_difference": 0.0, "mean_absolute_difference_as_percent_of_the_mean_size": 0.0, "mean_absolute_difference_in_changes_between_members_as_percent_of_their_mean_size": 0.0}, "RPBE against r²SCAN+rVV10": {"on_each_member's_sign": {"agree": 2, "disagree": 0}, "on_each_pair's_order": {"agree": 1, "disagree": 0}, "mean_difference": -0.02, "mean_absolute_difference_as_percent_of_the_mean_size": 15.4, "mean_absolute_difference_in_changes_between_members_as_percent_of_their_mean_size": 20.7}}}, {"quantity": "the segregation energy from a deep layer to the lowest site in the second outermost layer of the atoms that it replaces, with any cover left in place, in eV", "methods_and_checks": ["Plane-wave PAW DFT on slabs in the DFT code, with no zero-point terms. The structures were relaxed with r²SCAN+rVV10, and any other method is a single point on those. This sort of step missed our check against measurements. Against 6 measured segregation enthalpies on Si(001) and Ge(001), r²SCAN+rVV10 was off by 0.29 eV on average (53% of their mean size), and too low in 4. On the same structures the error was 0.30 eV (53%) in HSE06-D3(BJ), 0.26 eV (47%) in rev-vdW-DF2, 0.28 eV (51%) in RPBE. Of 9 differences over 0.3 eV between those cases, r²SCAN+rVV10 had the right sign in 8, and was off by 0.39 eV (72%) on average. The references are all one laboratory's, from growth that may not have reached equilibrium, and no compound was checked. RPBE has no dispersion term, so can put a state that dispersion binds, as it does a large adsorbed molecule, far too high. The methods' agreement is therefore also counted without it. "], "members": [{"member": "(001)-2×4 with mixed dimers", "note": "Its own record lists a doubt.", "r²SCAN+rVV10": -0.26, "HSE06-D3(BJ)": -0.27, "rev-vdW-DF2": -0.19, "RPBE": -0.21, "ωB97M-V": -0.33}, {"member": "(110)", "r²SCAN+rVV10": -0.18, "HSE06-D3(BJ)": -0.2, "rev-vdW-DF2": -0.15, "RPBE": -0.17, "ωB97M-V": -0.2}], "agreement": {"margin": 0.03, "all methods but RPBE": {"on_each_member's_sign": {"agree": 2, "disagree": 0}, "on_each_pair's_order": {"agree": 1, "disagree": 0}}, "all methods": {"on_each_member's_sign": {"agree": 2, "disagree": 0}, "on_each_pair's_order": {"agree": 1, "disagree": 0}}, "HSE06-D3(BJ) against r²SCAN+rVV10": {"on_each_member's_sign": {"agree": 2, "disagree": 0}, "on_each_pair's_order": {"agree": 1, "disagree": 0}, "mean_difference": -0.015, "mean_absolute_difference_as_percent_of_the_mean_size": 6.8, "mean_absolute_difference_in_changes_between_members_as_percent_of_their_mean_size": 12.5}, "rev-vdW-DF2 against r²SCAN+rVV10": {"on_each_member's_sign": {"agree": 2, "disagree": 0}, "on_each_pair's_order": {"agree": 1, "disagree": 0}, "mean_difference": 0.05, "mean_absolute_difference_as_percent_of_the_mean_size": 22.7, "mean_absolute_difference_in_changes_between_members_as_percent_of_their_mean_size": 50.0}, "ωB97M-V against r²SCAN+rVV10": {"on_each_member's_sign": {"agree": 2, "disagree": 0}, "on_each_pair's_order": {"agree": 1, "disagree": 0}, "mean_difference": -0.045, "mean_absolute_difference_as_percent_of_the_mean_size": 20.5, "mean_absolute_difference_in_changes_between_members_as_percent_of_their_mean_size": 62.5}, "RPBE against r²SCAN+rVV10": {"on_each_member's_sign": {"agree": 2, "disagree": 0}, "on_each_pair's_order": {"agree": 1, "disagree": 0}, "mean_difference": 0.03, "mean_absolute_difference_as_percent_of_the_mean_size": 13.6, "mean_absolute_difference_in_changes_between_members_as_percent_of_their_mean_size": 50.0}}}]}